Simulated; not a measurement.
{"formula": "Ag2MnF6", "space_group": "P4_2/mnm", "property": "refractive index and optical absorption", "method": {"name": "r²SCAN+U by independent particles, moved to HSE06's gap, without excitons, local fields, phonons or spin–orbit coupling", "program": "dft", "known_error": "We have no test on magnets, and in our tests on 54 other crystals with direct gaps over 1.2 eV, it missed the refractive index measured below the gap by 3% on average."}, "notes": ["In a magnet one shift for all transitions is crude, and those within an ion's own shell, which colour many such crystals, are missing.", "The onsets share the error of HSE06's gap. In our tests on 44 magnetic insulators of 3d metals, HSE06 missed the measured gap, mostly an edge of absorption, by 0.7 eV on average, and was usually too wide.", "The remaining notes are on the crystal's structure and ground state.", "In our tests on five chlorides and bromides, the gap in r²SCAN with a U was up to 1.5 eV too narrow. We have tested no fluoride, whose gap may be several eV too narrow.", "r²SCAN+U can choose the wrong magnetic order, or give one to a crystal that really has none."], "structure": {"cell": {"a": 5.097, "c": 10.117}, "sites": [["Ag", "4e", 0, 0, 0.3409], ["Mn", "2a", 0, 0, 0], ["F", "4f", 0.2529, 0.2529, 0], ["F", "8j", 0.3241, 0.3241, 0.369]], "relaxed_in": "r²SCAN+U (U = 1.7 eV on Mn)", "starting_structure": "a calculated one from the Alexandria database"}, "values": {"refractive_index_at_long_wavelengths": 1.93, "electronic_permittivity": 3.72, "refractive_index_at_589_nm": 2.18, "refractive_index_at_589_nm_by_polarisation": {"across c": 2.25, "along c": 2.02}, "birefringence_at_long_wavelengths": 0.103, "birefringence_at_589_nm": 0.225, "abbe_number": null, "onset_of_direct_absorption_at_1_per_μm_eV": 2.75, "onset_above_band_gap_eV": 0.2, "onset_of_direct_absorption_at_10_per_μm_eV": 2.79, "direct_absorption_at_589_nm_per_μm": 0, "efficiency_of_an_ideal_solar_cell_0.5_μm_thick_by_direct_absorption_percent": 8.5}, "ground_state": {"method": "r²SCAN+U", "program": "dft", "energy_above_hull_meV_per_atom": 0, "magnetic_order": "ferromagnetic"}, "notes_on_the_results": {"notes": ["Every transition is moved up by 1.22 eV, which makes the least direct gap 2.56 eV, as in HSE06. That is also its band gap, to within 0.02 eV.", "The transition across r²SCAN+U's least direct gap, at M, is weak: its Kane energy 2|p|²/m is 0.01 eV, as a mean over polarisations (0.00 across c and 0.03 along c). Several states lie at each end, and the Kane energy is summed over those at one end. The first transition at that point whose mean Kane energy is 1 eV or more lies 0.26 eV higher.", "The polarisations' onsets lie close together: their spread, from where one reaches 1 per μm to where all do, is 0.02 eV.", "Up to 10 eV, the mean ε₂, smoothed, has 5 peaks, of which the lowest in energy and the most prominent are 7.9 at 3.0 eV, 1.1 at 4.2 eV, 2.6 at 5.0 eV and 3.2 at 7.9 eV.", "The mean index rises by 0.4384 from 656 to 486 nm, for an Abbe number of 2.7, which doesn't count, since the crystal absorbs at or near those wavelengths.", "Sunlight (AM1.5G) offers 5.6 mA/cm² above the band gap of 2.55 eV, of which a film 500 nm thick on a mirror, with no reflection at its front, absorbs 4.1. With only the radiative loss of a perfect absorber with that gap, a film's efficiency would be 8.5%."]}, "run_times": {"this_property": ["HSE06 single point with band energies (18 atoms, 32 k-points, bands at 2 k-points, spin-polarised): 78 s on 16 vCPUs (AMD EPYC).", "r²SCAN+U single point with independent-particle optics, 2 runs (18 atoms, 144 k-points, spin-polarised): 71 s (1 k-point for the optics, 34 empty bands) and 13 min (66 empty bands) on 4 vCPUs (AMD EPYC).", "Together these used 79 vCPU-minutes."]}}